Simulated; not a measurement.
{"formula": "Na3CeV2Se6", "space_group": "C2/m", "property": "orbital make-up of the electronic states", "method": {"name": "r²SCAN, with Löwdin's projections of the states", "program": "our DFT code", "known_error": "In our tests on 61 crystals, our DFT code and VASP agreed within 0.05 eV on a centre and 1 point on a share nine times in ten, but another choice of orbitals often changes a share by 10 to 60% of itself, and typically moves a centre by 0.1 eV, or by 0.3 for an early metal's d and 0.7 for a metal's p."}, "notes": ["Our DFT code projects the states on free atoms' orbitals, made orthogonal by Löwdin's method, and our own script averages over energy, so counts and shares are approximate.", "A shell's centre is the mean energy of the middle 80% of its filled states, over all its element's atoms, and its marks are the means around their 10% and 90% points. Its count includes its share of the bonds, so a formally empty shell has one too.", "Energies are from the Fermi level, and states are counted down to −12 eV, or −17 for Ce 5d, V 3d and Se 4p. A shell may have gaps between its marks, so its centre is a mean and needn't be a level. Weight in a distant band can pull a mark far out, and the centre too.", "Densities of states are of both spins, and are converged to about 5%, except beside narrow peaks and in dips. Those at the Fermi level are averaged over about 0.1 eV, so beside a steep edge they take in its tail.", "The rest of the states lies in shells that aren't named, such as most elements' outer s, or in no orbital, as between the atoms. Most metals' empty p shells aren't projected on, so their neighbours' counts and shares take in part of that weight.", "The d shell of Ce is wide enough to take in part of the neighbours' states, so its weight in the filled states and at the Fermi level can be too high.", "These states are calculated without spin–orbit coupling, which would split Ce 4f and Se 4p.", "The remaining notes are on the crystal's structure and ground state.", "r²SCAN leaves the 4f electron of trivalent Ce at the Fermi level, which can make an insulator a metal. A partly filled 4f shell has several states in r²SCAN, and a calculation can end in one that is up to 0.1 eV per atom above the lowest.", "Without a U, r²SCAN can turn an insulating sulfide or selenide with moments into a metal, as r²SCAN did GaV₄S₈ in our tests, though most such metals had no gap in HSE06 either.", "r²SCAN can give a metal moments that are too large, or that the real one lacks, and can choose the wrong order."], "caution": "The crystal's structure or ground state is in some doubt; see the notes after the results.", "values": {"filled_shells": {"Ce 5d": {"electrons_per_atom": 2.1, "centre_eV": null, "lower_mark_eV": null, "upper_mark_eV": -1.6}, "Ce 4f": {"electrons_per_atom": 1.1, "centre_eV": -0.93, "lower_mark_eV": -2.4, "upper_mark_eV": -0.2}, "V 3d": {"electrons_per_atom": 3.6, "centre_eV": -1.39, "lower_mark_eV": -3.6, "upper_mark_eV": -0.2}, "Se 4p": {"electrons_per_atom": 4.8, "centre_eV": -2.64, "lower_mark_eV": -4.1, "upper_mark_eV": -1.4}}, "states_at_the_fermi_level_per_eV_per_atom": 0.44, "mean_states_per_eV_per_atom_in_ranges_from_the_fermi_level": {"−1.5 to 0 eV": 0.49, "−0.3 to 0 eV": 0.51, "0 to 0.3 eV": 0.28, "0 to 1.5 eV": 0.83}, "shares_at_the_fermi_level_percent": {"V 3d": 75, "Ce 4f": 12, "Se 4p": 9, "Ce 5d": 1, "the rest": 2}, "states_at_the_fermi_level_per_eV_per_atom_of_its_element": {"Ce 5d": 0.059, "Ce 4f": 0.65, "V 3d": 1.96, "Se 4p": 0.081}}, "structure": {"cell": {"a": 6.776, "b": 11.731, "c": 7.274, "beta": 108.31}, "sites": [["Na", "2a", 0, 0, 0], ["Na", "4g", 0, 0.3396, 0], ["Ce", "2d", 0, 0.5, 0.5], ["V", "4h", 0, 0.1674, 0.5], ["Se", "4i", 0.2128, 0, 0.7158], ["Se", "8j", 0.2469, 0.1793, 0.2827]], "relaxed_in": "r²SCAN", "starting_structure": "a calculated one from the Alexandria database"}, "ground_state": {"method": "r²SCAN", "program": "our DFT code", "energy_above_hull_meV_per_atom": 20, "magnetic_order": "ferromagnetic", "kind_of_order_is_decided_in_this_method": false}, "notes_on_the_results": {"notes": ["Part of Ce 5d lies far down, among the s bands, which pull its lower mark down to −12.5 eV, and can pull its centre too, which comes out at −3.96 eV, so neither is given as a value.", "Within 1.5 eV of the Fermi level the density of states, per eV and atom and averaged over about 0.1 eV, is highest (2.28) at +1.05 eV. It stays above half of that from +0.88 to +1.18 eV. Unaveraged, it is under 0.002, as in a gap or a very light band, from about +0.18 to +0.43 eV.", "The remaining notes are on the crystal's structure and ground state.", "The magnetic order is undecided, since the lowest states are too close to rank with confidence."]}, "run_times": {"this_property": ["Our DFT code, r²SCAN single point with density of states (12 atoms, 245 k-points, 1,440-point k-mesh for the density of states, spin-polarised): 5.2 min on 16 vCPUs (Intel Xeon)."]}}